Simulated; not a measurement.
{"formula": "YRhB4", "space_group": "Pbam", "property": "shifts of the vibrations at Γ with pressure", "method": {"name": "harmonic modes at Γ, from force constants by perturbation theory in r²SCAN, in cells with 2% less and more volume, with the shape and atoms relaxed", "program": "The DFT code, with our own scripts for the modes and their slopes", "known_error": "In our only test on a metal, Sb, the slope was nearly twice the measured one, while in 14 insulators without moments, half of 62 measured slopes, all under 10 cm⁻¹ per GPa, were met within 0.4."}, "notes": ["A Grüneisen parameter is −d ln ν/d ln V, and a slope is that times the frequency over the bulk modulus, both at zero pressure and 0 K.", "In our tests, two codes' Grüneisen parameters differed by up to 0.15 for lines above 170 cm⁻¹, and mostly by up to 0.4 for those from 90 to 150, and none under 90 was compared. For a line near 90 cm⁻¹ that pressure softens fast, they were −5.9 and −4.4.", "In our tests on 20 non-magnetic metals in r²SCAN, 1.5 times the k-points along each axis changed the highest line's Grüneisen parameter by 3% or less in 18, and by 10 and 14% in the other two.", "The k-points can move a metal's low modes far: in our tests a denser mesh raised one by half in one metal, and made a large imaginary one real in another.", "The remaining notes are on the crystal's structure and ground state.", "A real form can lie above another if it is made at high pressure or temperature. DFT can also misrank two forms, as r²SCAN puts rutile above anatase, and hcp Co above bcc."], "caution": "Some of these results are doubtful; see the notes after them.", "values": {"highest_mode_slope_cm-1_per_GPa": 4.7, "highest_mode_gruneisen_parameter": 1.18, "least_gruneisen_parameter_of_modes_from_50_cm-1": 0.81, "modes": [{"frequency_cm-1": 95, "symmetry": "B2g", "allowed_in": "Raman", "gruneisen_parameter": 3.0, "slope_cm-1_per_GPa": 1.3, "kinetic_energy_and_motion": "Rh 67%, Y 22%"}, {"frequency_cm-1": 110, "symmetry": "B2u", "allowed_in": "infrared", "gruneisen_parameter": 1.8, "slope_cm-1_per_GPa": 0.9, "kinetic_energy_and_motion": "Rh 67%, Y 27%"}, {"frequency_cm-1": 126, "symmetry": "Au", "allowed_in": "neither Raman nor infrared", "gruneisen_parameter": 1.7, "slope_cm-1_per_GPa": 1.0, "kinetic_energy_and_motion": "Rh 50%, Y 39%"}, {"frequency_cm-1": 136, "symmetry": "Ag", "allowed_in": "Raman", "gruneisen_parameter": 1.5, "slope_cm-1_per_GPa": 0.9, "kinetic_energy_and_motion": "Rh 49%, Y 46%"}, {"frequency_cm-1": 140, "symmetry": "B3g", "allowed_in": "Raman", "gruneisen_parameter": 2.5, "slope_cm-1_per_GPa": 1.6, "kinetic_energy_and_motion": "Rh 95%"}, {"frequency_cm-1": 158, "symmetry": "B2g", "allowed_in": "Raman", "gruneisen_parameter": 2.4, "slope_cm-1_per_GPa": 1.7, "kinetic_energy_and_motion": "Y 75%, Rh 23%"}, {"frequency_cm-1": 159, "symmetry": "B1g", "allowed_in": "Raman", "gruneisen_parameter": 1.7, "slope_cm-1_per_GPa": 1.2, "kinetic_energy_and_motion": "Rh 80%, Y 20%"}, {"frequency_cm-1": 159, "symmetry": "B3u", "allowed_in": "infrared", "gruneisen_parameter": 1.9, "slope_cm-1_per_GPa": 1.4, "kinetic_energy_and_motion": "Rh 94%"}, {"frequency_cm-1": 164, "symmetry": "B3g", "allowed_in": "Raman", "gruneisen_parameter": 2.2, "slope_cm-1_per_GPa": 1.6, "kinetic_energy_and_motion": "Y 99%"}, {"frequency_cm-1": 170, "symmetry": "Au", "allowed_in": "neither Raman nor infrared", "gruneisen_parameter": 2.17, "slope_cm-1_per_GPa": 1.7, "kinetic_energy_and_motion": "Y 59%, Rh 40%"}, {"frequency_cm-1": 171, "symmetry": "B1u", "allowed_in": "infrared", "gruneisen_parameter": 2.39, "slope_cm-1_per_GPa": 1.9, "kinetic_energy_and_motion": "Y 58%, Rh 40%"}, {"frequency_cm-1": 175, "symmetry": "Ag", "allowed_in": "Raman", "gruneisen_parameter": 1.8, "slope_cm-1_per_GPa": 1.4, "kinetic_energy_and_motion": "Y 64%, Rh 33%"}, {"frequency_cm-1": 178, "symmetry": "B1g", "allowed_in": "Raman", "gruneisen_parameter": 1.73, "slope_cm-1_per_GPa": 1.4, "kinetic_energy_and_motion": "Y 78%, Rh 20%"}, {"frequency_cm-1": 184, "symmetry": "B3u", "allowed_in": "infrared", "gruneisen_parameter": 1.79, "slope_cm-1_per_GPa": 1.5, "kinetic_energy_and_motion": "Y 83%, Rh 15%"}, {"frequency_cm-1": 185, "symmetry": "B2u", "allowed_in": "infrared", "gruneisen_parameter": 1.86, "slope_cm-1_per_GPa": 1.6, "kinetic_energy_and_motion": "Y 57%, Rh 41%"}, {"frequency_cm-1": 198, "symmetry": "Ag", "allowed_in": "Raman", "gruneisen_parameter": 1.9, "slope_cm-1_per_GPa": 1.7, "kinetic_energy_and_motion": "Y 71%, Rh 28%"}, {"frequency_cm-1": 200, "symmetry": "B1g", "allowed_in": "Raman", "gruneisen_parameter": 1.73, "slope_cm-1_per_GPa": 1.6, "kinetic_energy_and_motion": "Y 85%"}, {"frequency_cm-1": 204, "symmetry": "B3u", "allowed_in": "infrared", "gruneisen_parameter": 1.88, "slope_cm-1_per_GPa": 1.8, "kinetic_energy_and_motion": "Y 63%, Rh 36%"}, {"frequency_cm-1": 211, "symmetry": "B2u", "allowed_in": "infrared", "gruneisen_parameter": 1.93, "slope_cm-1_per_GPa": 1.9, "kinetic_energy_and_motion": "Y 63%, Rh 37%"}, {"frequency_cm-1": 241, "symmetry": "B1g", "allowed_in": "Raman", "gruneisen_parameter": 1.79, "slope_cm-1_per_GPa": 2.0, "kinetic_energy_and_motion": "Rh 84%"}, {"frequency_cm-1": 241, "symmetry": "Ag", "allowed_in": "Raman", "gruneisen_parameter": 1.85, "slope_cm-1_per_GPa": 2.0, "kinetic_energy_and_motion": "Rh 85%"}, {"frequency_cm-1": 319, "symmetry": "B2u", "allowed_in": "infrared", "gruneisen_parameter": 1.77, "slope_cm-1_per_GPa": 2.6, "kinetic_energy_and_motion": "B 85%"}, {"frequency_cm-1": 340, "symmetry": "B3u", "allowed_in": "infrared", "gruneisen_parameter": 1.76, "slope_cm-1_per_GPa": 2.7, "kinetic_energy_and_motion": "B 84%"}, {"frequency_cm-1": 370, "symmetry": "Ag", "allowed_in": "Raman", "gruneisen_parameter": 1.39, "slope_cm-1_per_GPa": 2.4, "kinetic_energy_and_motion": "B 98%"}, {"frequency_cm-1": 407, "symmetry": "Ag", "allowed_in": "Raman", "gruneisen_parameter": 1.63, "slope_cm-1_per_GPa": 3.0, "kinetic_energy_and_motion": "B 96%"}, {"frequency_cm-1": 415, "symmetry": "B3u", "allowed_in": "infrared", "gruneisen_parameter": 1.17, "slope_cm-1_per_GPa": 2.2, "kinetic_energy_and_motion": "B 99%"}, {"frequency_cm-1": 422, "symmetry": "B2u", "allowed_in": "infrared", "gruneisen_parameter": 1.27, "slope_cm-1_per_GPa": 2.4, "kinetic_energy_and_motion": "B 92%"}, {"frequency_cm-1": 428, "symmetry": "B1u", "allowed_in": "infrared", "gruneisen_parameter": 1.73, "slope_cm-1_per_GPa": 3.4, "kinetic_energy_and_motion": "B 90%"}, {"frequency_cm-1": 433, "symmetry": "B2g", "allowed_in": "Raman", "gruneisen_parameter": 1.77, "slope_cm-1_per_GPa": 3.5, "kinetic_energy_and_motion": "B 93%"}, {"frequency_cm-1": 433, "symmetry": "Au", "allowed_in": "neither Raman nor infrared", "gruneisen_parameter": 1.57, "slope_cm-1_per_GPa": 3.1, "kinetic_energy_and_motion": "B 96%"}, {"frequency_cm-1": 439, "symmetry": "B1g", "allowed_in": "Raman", "gruneisen_parameter": 1.53, "slope_cm-1_per_GPa": 3.1, "kinetic_energy_and_motion": "B 98%"}, {"frequency_cm-1": 439, "symmetry": "B3g", "allowed_in": "Raman", "gruneisen_parameter": 1.61, "slope_cm-1_per_GPa": 3.2, "kinetic_energy_and_motion": "B 99%"}, {"frequency_cm-1": 446, "symmetry": "B1u", "allowed_in": "infrared", "gruneisen_parameter": 1.55, "slope_cm-1_per_GPa": 3.2, "kinetic_energy_and_motion": "B 100%"}, {"frequency_cm-1": 452, "symmetry": "Au", "allowed_in": "neither Raman nor infrared", "gruneisen_parameter": 1.46, "slope_cm-1_per_GPa": 3.0, "kinetic_energy_and_motion": "B 95%"}, {"frequency_cm-1": 458, "symmetry": "B1u", "allowed_in": "infrared", "gruneisen_parameter": 1.61, "slope_cm-1_per_GPa": 3.4, "kinetic_energy_and_motion": "B 90%"}, {"frequency_cm-1": 466, "symmetry": "Au", "allowed_in": "neither Raman nor infrared", "gruneisen_parameter": 1.51, "slope_cm-1_per_GPa": 3.2, "kinetic_energy_and_motion": "B 99%"}, {"frequency_cm-1": 474, "symmetry": "B3u", "allowed_in": "infrared", "gruneisen_parameter": 1.09, "slope_cm-1_per_GPa": 2.4, "kinetic_energy_and_motion": "B 96%"}, {"frequency_cm-1": 478, "symmetry": "B2g", "allowed_in": "Raman", "gruneisen_parameter": 1.41, "slope_cm-1_per_GPa": 3.1, "kinetic_energy_and_motion": "B 95%"}, {"frequency_cm-1": 489, "symmetry": "B3g", "allowed_in": "Raman", "gruneisen_parameter": 1.22, "slope_cm-1_per_GPa": 2.7, "kinetic_energy_and_motion": "B 100%"}, {"frequency_cm-1": 517, "symmetry": "B3u", "allowed_in": "infrared", "gruneisen_parameter": 0.96, "slope_cm-1_per_GPa": 2.3, "kinetic_energy_and_motion": "B 100%"}, {"frequency_cm-1": 526, "symmetry": "Ag", "allowed_in": "Raman", "gruneisen_parameter": 1.12, "slope_cm-1_per_GPa": 2.7, "kinetic_energy_and_motion": "B 99%"}, {"frequency_cm-1": 533, "symmetry": "B1g", "allowed_in": "Raman", "gruneisen_parameter": 0.81, "slope_cm-1_per_GPa": 2.0, "kinetic_energy_and_motion": "B 99%"}, {"frequency_cm-1": 546, "symmetry": "B2u", "allowed_in": "infrared", "gruneisen_parameter": 0.84, "slope_cm-1_per_GPa": 2.1, "kinetic_energy_and_motion": "B 100%"}, {"frequency_cm-1": 581, "symmetry": "B2u", "allowed_in": "infrared", "gruneisen_parameter": 1.51, "slope_cm-1_per_GPa": 4.0, "kinetic_energy_and_motion": "B 99%; stretches B–B"}, {"frequency_cm-1": 584, "symmetry": "B1g", "allowed_in": "Raman", "gruneisen_parameter": 1.19, "slope_cm-1_per_GPa": 3.2, "kinetic_energy_and_motion": "B 99%; stretches B–B"}, {"frequency_cm-1": 586, "symmetry": "B2g", "allowed_in": "Raman", "gruneisen_parameter": 0.86, "slope_cm-1_per_GPa": 2.3, "kinetic_energy_and_motion": "B 99%"}, {"frequency_cm-1": 588, "symmetry": "B3g", "allowed_in": "Raman", "gruneisen_parameter": 0.86, "slope_cm-1_per_GPa": 2.3, "kinetic_energy_and_motion": "B 99%"}, {"frequency_cm-1": 591, "symmetry": "Au", "allowed_in": "neither Raman nor infrared", "gruneisen_parameter": 1.04, "slope_cm-1_per_GPa": 2.8, "kinetic_energy_and_motion": "B 97%"}, {"frequency_cm-1": 593, "symmetry": "B3u", "allowed_in": "infrared", "gruneisen_parameter": 1.47, "slope_cm-1_per_GPa": 4.0, "kinetic_energy_and_motion": "B 99%; stretches B–B"}, {"frequency_cm-1": 596, "symmetry": "B3g", "allowed_in": "Raman", "gruneisen_parameter": 1.03, "slope_cm-1_per_GPa": 2.8, "kinetic_energy_and_motion": "B 97%"}, {"frequency_cm-1": 600, "symmetry": "B1u", "allowed_in": "infrared", "gruneisen_parameter": 0.94, "slope_cm-1_per_GPa": 2.6, "kinetic_energy_and_motion": "B 100%"}, {"frequency_cm-1": 604, "symmetry": "B2g", "allowed_in": "Raman", "gruneisen_parameter": 0.94, "slope_cm-1_per_GPa": 2.6, "kinetic_energy_and_motion": "B 100%"}, {"frequency_cm-1": 622, "symmetry": "B2u", "allowed_in": "infrared", "gruneisen_parameter": 1.19, "slope_cm-1_per_GPa": 3.4, "kinetic_energy_and_motion": "B 99%; stretches B–B"}, {"frequency_cm-1": 628, "symmetry": "B1g", "allowed_in": "Raman", "gruneisen_parameter": 1.31, "slope_cm-1_per_GPa": 3.8, "kinetic_energy_and_motion": "B 100%; stretches B–B"}, {"frequency_cm-1": 646, "symmetry": "Ag", "allowed_in": "Raman", "gruneisen_parameter": 1.5, "slope_cm-1_per_GPa": 4.4, "kinetic_energy_and_motion": "B 100%; stretches B–B"}, {"frequency_cm-1": 699, "symmetry": "B3u", "allowed_in": "infrared", "gruneisen_parameter": 1.12, "slope_cm-1_per_GPa": 3.6, "kinetic_energy_and_motion": "B 99%; stretches B–B"}, {"frequency_cm-1": 700, "symmetry": "B2u", "allowed_in": "infrared", "gruneisen_parameter": 1.11, "slope_cm-1_per_GPa": 3.5, "kinetic_energy_and_motion": "B 99%; stretches B–B"}, {"frequency_cm-1": 714, "symmetry": "Ag", "allowed_in": "Raman", "gruneisen_parameter": 1.18, "slope_cm-1_per_GPa": 3.8, "kinetic_energy_and_motion": "B 100%; stretches B–B"}, {"frequency_cm-1": 720, "symmetry": "B1g", "allowed_in": "Raman", "gruneisen_parameter": 1.52, "slope_cm-1_per_GPa": 5.0, "kinetic_energy_and_motion": "B 100%; stretches B–B"}, {"frequency_cm-1": 766, "symmetry": "B2u", "allowed_in": "infrared", "gruneisen_parameter": 1.74, "slope_cm-1_per_GPa": 6.1, "kinetic_energy_and_motion": "B 100%; stretches B–B"}, {"frequency_cm-1": 772, "symmetry": "B3u", "allowed_in": "infrared", "gruneisen_parameter": 1.76, "slope_cm-1_per_GPa": 6.2, "kinetic_energy_and_motion": "B 99%; stretches B–B"}, {"frequency_cm-1": 788, "symmetry": "B1g", "allowed_in": "Raman", "gruneisen_parameter": 1.68, "slope_cm-1_per_GPa": 6.0, "kinetic_energy_and_motion": "B 100%; stretches B–B"}, {"frequency_cm-1": 788, "symmetry": "Ag", "allowed_in": "Raman", "gruneisen_parameter": 1.92, "slope_cm-1_per_GPa": 6.9, "kinetic_energy_and_motion": "B 100%; stretches B–B"}, {"frequency_cm-1": 838, "symmetry": "B2u", "allowed_in": "infrared", "gruneisen_parameter": 1.24, "slope_cm-1_per_GPa": 4.8, "kinetic_energy_and_motion": "B 100%; stretches B–B"}, {"frequency_cm-1": 854, "symmetry": "B1g", "allowed_in": "Raman", "gruneisen_parameter": 1.27, "slope_cm-1_per_GPa": 5.0, "kinetic_energy_and_motion": "B 100%; stretches B–B"}, {"frequency_cm-1": 860, "symmetry": "Ag", "allowed_in": "Raman", "gruneisen_parameter": 1.47, "slope_cm-1_per_GPa": 5.8, "kinetic_energy_and_motion": "B 100%; stretches B–B"}, {"frequency_cm-1": 872, "symmetry": "Ag", "allowed_in": "Raman", "gruneisen_parameter": 1.08, "slope_cm-1_per_GPa": 4.3, "kinetic_energy_and_motion": "B 100%; stretches B–B"}, {"frequency_cm-1": 878, "symmetry": "B3u", "allowed_in": "infrared", "gruneisen_parameter": 1.34, "slope_cm-1_per_GPa": 5.3, "kinetic_energy_and_motion": "B 100%; stretches B–B"}, {"frequency_cm-1": 880, "symmetry": "B1g", "allowed_in": "Raman", "gruneisen_parameter": 1.18, "slope_cm-1_per_GPa": 4.7, "kinetic_energy_and_motion": "B 100%; stretches B–B"}], "bulk_modulus_GPa": 219, "percent_change_of_axes_for_1_percent_of_volume": {"a": 0.31, "b": 0.3, "c": 0.39}}, "structure": {"cell": {"a": 5.954, "b": 11.547, "c": 3.557}, "sites": [["Y", "4g", 0.131, 0.1489, 0], ["Rh", "4g", 0.142, 0.4057, 0], ["B", "4h", 0.0224, 0.6922, 0.5], ["B", "4h", 0.112, 0.5467, 0.5], ["B", "4h", 0.1368, 0.9692, 0.5], ["B", "4h", 0.2109, 0.8132, 0.5]], "relaxed_in": "r²SCAN", "starting_structure": "a calculated one from the Materials Project"}, "ground_state": {"method": "r²SCAN", "program": "dft", "energy_above_hull_meV_per_atom": 7, "magnetic_order": "none"}, "notes_on_the_results": {"notes": ["If it's really a metal, free electrons largely hide the infrared lines.", "A separate calculation of its harmonic spectrum, by frozen waves, found no imaginary mode at its own wavevectors.", "The remaining notes are on the crystal's structure and ground state.", "The crystal lies 7 meV per atom above another structure of this formula, one built by analogy with a form of YNiB₄, in space group I4/mmm."]}, "run_times": {"this_property": ["r²SCAN relaxation in a fixed cell, 6 runs (24 atoms, 360 k-points): from 18 s to 50 s (both of those: 4 steps) on 16 vCPUs, summing to 3.2 min.", "r²SCAN DFPT Γ-point phonons with their ground state, 3 runs (24 atoms, 360 k-points): 56 to 87 min each on 16 vCPUs (Intel Xeon), summing to 3.5 h.", "Together these used 57 vCPU-hours."]}}